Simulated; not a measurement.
{"film": "amorphous In–Ga–Zn oxide (In:Ga:Zn = 5:1:6)", "defect": "one added H", "method": "Plane-wave PAW DFT in VASP 6.6.1, with the potentials In_d, Ga_d_GW, Zn, O and H, at 450 eV, in a periodic amorphous cell of about 72 metal atoms, made self-consistent at the one k-point (¼, ¼, ¼). Each run begins with a rough one in PBEsol, which in a charged cell gives a BRMIX warning, as it starts from neutral atoms. Every run is a single point at a structure that r²SCAN relaxed in our DFT code, in a cell that a learned potential had quenched. A defect's structure is a minimum from a search about one site. It needn't be the lowest there, nor its charge the stable one. The cell has one defect for about 100 O, and a uniform background cancels any charge. Its O are matched to the perfect film's by the least movement, which also names any vacant site, and a distance from the defect is from the nearest of that site and its H. r²SCAN and LAK are meta-GGAs, and HSE06 is a screened hybrid. A shift is a core electron's binding energy, as XPS sees it, less its element's mean in the perfect cell. An initial-state shift has no hole, and is that of the depth of r²SCAN's 1s level, for the metals too. A shift with the hole comes from the cost in total energy of taking an electron from one atom's O 1s, In 3d, Ga 2p or Zn 2p shell and out of the cell, while the valence electrons relax, without spin, and the atoms and the other core electrons are held. That cost less the 1s level's depth is set against its mean over eight O, or two atoms of that metal, drawn at random from the perfect cell, and the difference is added to the initial-state shift. A defect's cell is aligned with the perfect one on the levels of the half of the atoms that lie furthest from the defect. The atoms described are any hydroxyl's O, the nearest metal to any H on metal and, where electrons are trapped, the nearby metal or pair of metals whose spheres gain most s electrons in r²SCAN. Beside an H, those must also match the metals that hold the electrons in our DFT code. If that leaves no O or no metal, the most changed one is added, which is that within 4 Å whose 1s level the defect moves most, up or down. In, Ga and Zn count as bonded to O within 2.65, 2.35 and 2.5 Å, and to H within 2.45, 2.2 and 2.25, and H to O within 1.3.", "film's_making": "The film is modelled by 7 cubic, periodic and stoichiometric cells of 162 atoms, with no surface and no hydrogen of their own. A learned potential cooled each from a melt, at 10 K/ps from 1,900 to 700 K, at no pressure. 1 more of this film's cells was dropped for beginning to crystallise. r²SCAN relaxed the cells to zero pressure, though a cube keeps a shear stress of about 1 GPa, and aged them: it put a vacancy (neutral, and +2) or a proton at each O, or a hydride beside each metal atom, relaxed, undid that and relaxed again, and kept any form that was over 0.04 eV lower with no O–O or metal–metal bond. A wider search can still find lower ones. A sputtered or ALD film isn't made so, and its structure may differ.", "known_errors": "An initial-state shift can have the wrong sign beside a defect: in our first 450 or so defects, r²SCAN's hole added 0.4 to 1.0 eV at a hydroxyl, and took 0.3 to 1.0 eV from a metal with trapped electrons, 0.2 ± 0.1 from a hydride's metal and 0.1 ± 0.2 from an O beside a vacancy. Beside a charged defect that was alone, with no free carriers, the shifts would be roughly 0.2 eV higher for each positive charge and lower for each negative one, which can be 100% of them, and that isn't added. The few drawn atoms leave the zero of the shifts with a hole unsure by about 0.04 eV, or 8% of a shift of 0.5 eV. In five defects' cells, a cutoff of 600 eV or four k-points moved r²SCAN's shifts by at most 0.01 eV, or 2% of their mean size. Between gases, such shifts were within about 5% of those of PySCF with all electrons, though each metal had only two or three gases. No larger cell was tried, and no second code has repeated a film.", "lab_check": "Against hydroxyls' measured O 1s shifts in eight crystalline hydroxides and oxyhydroxides, r²SCAN's were 14% (0.16 eV) off on average, mostly too small, which passes our bar of 25%. LAK's and HSE06's were 12% off. In amorphous InGaZnO₄, ZnGa₂O₄ and ZnAl₂O₄, seven separations of O 1s from a metal's line, less the same in that metal's own oxide, were 92% (0.23 eV) off in r²SCAN, which misses that bar, though the sources themselves scatter by 0.1 to 0.3 eV. The shifts of metal–metal bonds in GaSe and InSe had the right sign and were 33% too small, but are too few for a test. No shift at a vacancy or a hydride was checked.", "series": "XPS shifts: added H atoms in amorphous In–Ga–Zn oxide (In:Ga:Zn = 5:1:6)", "cell": {"name": "cell 6, site 130", "atoms_with_no_defect": "In30 Ga6 Zn36 O90", "side_Å": 12.75, "film's_density_g/cm³": 6.14}, "charge": "−1", "hydrogen_is": "H on metal", "atoms_within_4_Å_of_the_defect_or_described_below,_by_their_numbers_in_this_cell,_xyz_in_Å": "H 162: 0.00 0.00 0.00; Zn 56: -0.71 -1.08 1.04; Zn 47: -0.59 0.70 -1.54; O 117: -2.35 0.82 -0.71; O 109: -0.03 -1.10 -2.54; O 130: 0.71 -1.09 2.45; O 160: 2.49 -1.24 -0.52; Zn 43: 1.77 -0.39 -2.27; Zn 68: 0.87 0.82 2.65; O 126: -0.39 -2.89 0.41; O 97: -0.44 2.79 -0.86; O 103: 2.25 1.34 -1.41; O 150: -0.60 2.08 2.08; In 2: 1.44 2.78 0.03; O 78: 2.32 1.54 1.52; Zn 60: -0.04 -2.80 -1.53; Zn 39: 3.18 0.45 0.14; O 101: -2.48 -0.88 1.96; In 15: 2.25 -2.11 1.37; In 18: -2.18 2.69 0.38; Zn 65: -2.10 0.94 2.73; Zn 50: -3.61 -0.40 0.36; O 122: -0.10 1.65 -3.31", "about_this_form": ["This form came from a search for H on metal, which usually isn't the lowest at this charge: in r²SCAN a hydroxyl beside a metal–metal bond is often lower."], "atoms": [{"line": "O 1s of atom 109", "is": "the most changed O within 4 Å", "neighbours_(and_how_many_O_each_metal_has)": "Zn at 1.95 Å (4 O), Zn at 1.97 Å (4 O), Zn at 1.97 Å (4 O), Zn at 2.13 Å (4 O)", "from_the_defect_Å": 2.77, "in_the_perfect_film": "Zn at 1.96 Å (4 O), Zn at 1.99 Å (4 O), Zn at 2.01 Å (4 O), Zn at 2.04 Å (4 O)", "moved_from_there_Å": 0.12, "initial-state_shift_in_r²SCAN_eV": 0.07, "of_which_the_change_from_the_perfect_film_eV": -0.32, "shift_with_the_hole_eV": {"r²SCAN": 0.02, "LAK": 0.0, "HSE06": -0.03}}, {"line": "Zn 2p of atom 56", "is": "the nearest metal to an H on metal", "neighbours": "O at 1.94, 2.00 and 2.01 Å; H at 1.66 Å; nearest metal Zn at 2.95 Å", "from_the_defect_Å": 1.66, "in_the_perfect_film": "O at 1.90, 1.92, 1.93 and 2.12 Å; nearest metal Zn at 2.77 Å", "moved_from_there_Å": 0.94, "initial-state_shift_in_r²SCAN_eV": 0.31, "of_which_the_change_from_the_perfect_film_eV": 0.22, "shift_with_the_hole_eV": {"r²SCAN": -0.03, "LAK": -0.04, "HSE06": -0.07}}], "other_atoms_within_4_Å": {"columns": "the atom (and its neighbours), its distance from the defect in Å, its initial-state shift in r²SCAN, and the change in that from the perfect film, in eV", "rows": ["Zn 47 (4 O and 1 H, was 4 O) 1.79 0.16 -0.23", "O 117 (InZn3) 2.59 -0.55 -0.31", "O 130 (InZn3, was InZn2) 2.78 -0.21 0.01", "O 160 (In2Zn2) 2.83 0.01 -0.04", "Zn 43 (4 O) 2.90 0.35 -0.02", "Zn 68 (4 O) 2.90 -0.14 0.09", "O 126 (InZn3) 2.95 -0.14 -0.07", "O 97 (In2Zn2) 2.95 -0.27 -0.17", "O 103 (InZn3) 2.97 -0.14 -0.06", "O 150 (In2Zn2) 3.00 -0.07 -0.12", "In 2 (5 O) 3.14 -0.14 0.00", "O 78 (InZn3) 3.17 0.13 0.01", "Zn 60 (4 O) 3.19 -0.16 -0.09", "Zn 39 (4 O) 3.21 -0.09 -0.06", "O 101 (Zn4) 3.28 -0.02 -0.09", "In 15 (5 O) 3.37 0.07 0.17", "In 18 (6 O) 3.48 -0.22 -0.01", "Zn 65 (4 O) 3.57 -0.05 -0.01", "Zn 50 (5 O) 3.65 -0.09 0.05", "O 122 (InZn3) 3.70 -0.27 -0.08"]}, "initial-state_shifts_in_r²SCAN_of_the_cell's_90_O": {"mean_change_from_the_perfect_film_of_the_11_within_4_Å_eV": -0.11, "greatest_eV": {"here": 0.88, "at_the_same_sites_in_the_perfect_film": 0.93}, "number_over_+0.8_eV": {"here": 1, "at_the_same_sites_in_the_perfect_film": 1}}, "rough_addition_to_the_shifts_beside_the_defect_if_it_were_alone,_with_no_background_or_free_carriers,_as_a_point_charge_in_the_film's_calculated_static_permittivity_eV": -0.19, "mean_seconds_for_one_hole_on_16_vCPUs,_with_the_last_two_starting_from_r²SCAN's_orbitals": {"the start in PBEsol": 243, "r²SCAN": 420, "LAK": 469, "HSE06": 2560}, "run_times": ["r²SCAN ground state, with core levels and field gradients, in VASP, 2 runs (162 to 163 atoms): 634 to 938 s each on 16 vCPUs (AMD EPYC, Intel Xeon).", "single points with a core hole in r²SCAN, then LAK, then HSE06, in VASP, 2 runs (163 atoms): 3,178 to 4,208 s each on 16 vCPUs (AMD EPYC, Intel Xeon).", "LAK ground state, with core levels and field gradients, in VASP (163 atoms): 704 s on 16 vCPUs (AMD EPYC).", "HSE06 ground state, with core levels and field gradients, in VASP (163 atoms): 3,939 s on 16 vCPUs (AMD EPYC)."]}